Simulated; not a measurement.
{"formula": "LaFeGe2", "space_group": "P-1", "property": "relaxed structure and formation energy", "method": {"name": "r²SCAN", "program": "dft", "known_error": "On magnetic metals in our tests, it missed measured formation enthalpies by 0.08 eV per atom and volumes by 2% on average. Its competing phases and elements may have used one too. Put on one zero, their energies agreed within 0.13 meV per atom in nine of ten, but about one magnetic run in fifty ended in another state."}, "notes": ["A learned potential took the relaxation's first steps, and DFT finished it. No distortion of lower symmetry was looked for, except any that an order of spins or orbitals brings, so the crystal may be unstable against one.", "The hull is built from a list of measured and predicted phases of these elements, in the same method. Most of those were relaxed by a learned potential and then loosely by DFT, which in a few left the potential's cell as it was.", "In our tests the cohesive energies of 22 transition metals missed by 0.4 eV per atom on average, and a compound carries its elements' errors in proportion.", "The states at the Fermi level are averaged over about 0.1 eV.", "A label such as Ge1 counts that element's sites, in the structure's order.", "The formation energy is relative to double hcp La, ferromagnetic bcc Fe and diamond Ge.", "r²SCAN puts the magnetic metals Cr, Fe and Co too low in energy beside many of their compounds, so one that has been made can seem unstable, most of all where that element is among its competing phases. In our tests, the formation energies of CoSb, Co₂P, Zr₂Co, HfCo₂, FeGe, FeSi and Cr₃Si lay about 0.1 to 0.2 eV per atom above measured ones, but those of Pt's alloys with Cr or Fe (CrPt₃, FePt, FePt₃ and Fe₃Pt) lay about as far below.", "A non-collinear magnetic order, of which none was calculated, may be lower.", "r²SCAN can give a metal moments that are too large, or that the real one lacks, and can choose the wrong order."], "values": {"formation_energy_eV_per_atom": -0.55, "energy_above_hull_meV_per_atom": 45, "cohesive_energy_eV_per_atom": 4.64, "band_gap_eV": 0.0, "states_at_fermi_level_per_eV_per_atom": 0.41, "unenhanced_sommerfeld_coefficient_mJ_per_K2_per_mol_of_atoms": 0.97, "density_g_per_cm3": 6.97, "volume_Å3_per_atom": 20.25, "magnetic_order": "antiferromagnetic", "kind_of_order_is_decided_in_this_method": true, "net_moment_μB_per_formula_unit": 0.0, "dimensions_of_bonding": 3, "is_polar": false, "nearest_neighbours_Å": {"Fe–Ge": 2.4, "La–Fe": 3.18}, "neighbours": {"La": "4 Fe at 3.18 to 3.49 Å and 10 Ge at 3.20 to 3.43 Å", "Fe": "5 Ge at 2.40 to 2.54 Å, 4 La at 3.18 to 3.49 Å and 1 Fe at 3.35 Å", "Ge1": "1 Fe at 2.40 Å, 2 Ge at 2.62 and 2.67 Å and 6 La at 3.23 to 3.43 Å", "Ge2": "4 Fe at 2.40 to 2.54 Å, 2 Ge at 2.75 and 3.03 Å and 4 La (2 at 3.20, 1 at 3.31 and 1 at 3.41 Å) [1 more Ge at 3.25 Å]"}, "lowest_mixture_of_other_formulas": [{"formula": "La3Ge5", "space_group": "Fdd2", "share_of_atoms": 0.667, "formation_energy_eV_per_atom": -0.855, "structure_is_from": "the Materials Project"}, {"formula": "Fe3Ge", "space_group": "Pm-3m", "share_of_atoms": 0.333, "formation_energy_eV_per_atom": -0.075, "structure_is_from": "the Materials Project"}], "energy_above_that_mixture_meV_per_atom": 45}, "structure": {"cell": {"a": 4.326, "b": 4.471, "c": 8.642, "alpha": 104.27, "beta": 90.05, "gamma": 90.25}, "sites": [["La", "2i", 0.2481, 0.1146, 0.2102], ["Fe", "2i", 0.2233, 0.3611, 0.6244], ["Ge", "2i", 0.2462, 0.4507, 0.909], ["Ge", "2i", 0.2699, 0.7862, 0.5003]], "relaxed_in": "r²SCAN", "before_relaxation": {"source": "a calculated one from the Alexandria database", "space_group": "P2_1/m", "cell": {"a": 4.465, "b": 4.311, "c": 8.38, "beta": 104.65}, "sites": [["La", "2e", 0.1206, 0.25, 0.2106], ["Fe", "2e", 0.379, 0.25, 0.6094], ["Ge", "2e", 0.4376, 0.25, 0.8981], ["Ge", "2e", 0.8111, 0.25, 0.5001]]}}, "notes_on_the_results": {"notes": ["The crystal's relaxation began in space group P2_1/m with 8 atoms in the primitive cell, and didn't keep that symmetry.", "Another structure of this formula, one built by analogy with a form of LaNiGe₂, in space group C2/m, lies 9 meV per atom above the crystal."]}, "run_times": {"relaxation_and_ground_state": ["The learned potential PET-OMat, first guess at the structure, which DFT may not use (8 atoms): 11 s on 4 vCPUs (AMD EPYC).", "r²SCAN single point, 2 runs (8 atoms): 16 s (60 k-points, spin-polarised) and 16 s (270 k-points, light settings) on 4 vCPUs (AMD EPYC).", "r²SCAN single point, 25 runs (spin-polarised): from 10 s (8 atoms, 270 k-points, light settings) to 64 s (16 atoms, 288 k-points) on 16 vCPUs (AMD EPYC), summing to 8.1 min.", "r²SCAN relaxation, 3 runs (spin-polarised): from 38 s (8 atoms, 270 k-points, 9 steps) to 75 s (16 atoms, 144 k-points, 8 steps) on 16 vCPUs (AMD EPYC), summing to 3.1 min.", "r²SCAN single point with band energies (16 atoms, 288 k-points, bands at 370 k-points, spin-polarised): 2.3 min on 16 vCPUs (AMD EPYC).", "Together these used 3.6 vCPU-hours."]}}